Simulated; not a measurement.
{"formula": "CsBa2Ta3O10", "space_group": "P4/mmm", "property": "point defect", "of": {"defect": "Ti on Ta's site", "site": ["Ta", "1d", 0.5, 0.5, 0.5]}, "method": {"name": "HSE06 supercell at one k-point, with the atoms held where r²SCAN left them after a search in PBEsol, and corrected for its size", "program": "VASP 6.6.1, with our DFT code for the band gap and the permittivities, and pydefect 0.10.1 for the correction", "known_error": "Only two deep acceptors' levels were checked, which were 0.06 and 0.13 eV deeper than measured; it binds localised holes less deeply than our study in r²SCAN, by up to 2 eV in the widest gaps."}, "notes": ["Where Ti has a partly filled d or f shell, its levels are less sure, since its structures and spins come from semilocal functionals, and a hybrid too can misplace such a shell.", "Only the nearest neighbours are listed, so longer bonds may be left out.", "In such a compound of Ta, HSE06's gap may be too wide as well as too narrow, and the levels' depths err with it.", "The remaining notes are on the crystal's structure and ground state.", "The gap in r²SCAN is typically 20 to 30% too narrow, by our tests."], "values": {"host_band_gap_eV": 3.38, "stable_charges": [0, -1], "further_charges_may_be_stable": true, "transition_levels": [{"charges": "0/-1", "above_valence_band_eV": 0.78, "below_conduction_band_eV": 2.6}]}, "structure": {"cell": {"a": 3.963, "c": 15.901}, "sites": [["Cs", "1a", 0, 0, 0], ["Ba", "2g", 0, 0, 0.3566], ["Ta", "1d", 0.5, 0.5, 0.5], ["Ta", "2h", 0.5, 0.5, 0.2109], ["O", "2e", 0, 0.5, 0.5], ["O", "2h", 0.5, 0.5, 0.1001], ["O", "2h", 0.5, 0.5, 0.376], ["O", "4i", 0, 0.5, 0.2357]], "relaxed_in": "r²SCAN", "starting_structure": "a calculated one, made by putting other elements into a structure from the Materials Project or the Crystallography Open Database and relaxing it with the learned potential PET-OMat"}, "ground_state": {"method": "r²SCAN", "program": "our DFT code", "energy_above_hull_meV_per_atom": 0, "magnetic_order": "none"}, "notes_on_the_results": {"notes": ["Charges from +1 to −1 were calculated, in a supercell of 128 atoms whose images lie 11.2 Å apart. There, at one mean-value k-point, away from Γ, VASP relaxed ten defect structures with PBEsol, and then, with r²SCAN, the best at each charge that the defect held. A relaxation stops, often at its first step in the second functional, once it is predicted to gain under 4 meV more in the first or 8 meV in the second, and that gain is counted. One that runs out of steps may have up to 50 meV left. The size correction (after Kumagai and Oba) uses a static permittivity of 15 to 35 by axis. Of two sites it is on the one that is lowest at a charge of −1, by 0.35 eV in PBEsol. Its other charges were started only there, and on another site its levels may differ.", "VASP then ran HSE06 on two of the defect's structures and on the perfect cell, with the atoms held. Those are the states that were stable in r²SCAN or might become so, with any other spin that lay lowest in PBEsol but that neither of the two could hold, and the hybrid hasn't tested any other charge. The valence-band top is the perfect cell's highest level, moved by r²SCAN's step from its k-point to the true top, and the gap of 3.4 eV is HSE06's by our DFT code. These values leave out spin–orbit coupling, which hardly changes the ground state's gap.", "As the Fermi level rises through the gap, the defect's charge goes from 0 to −1. (0/−1) lies 0.78 eV above the valence-band top and 2.60 eV below the conduction-band bottom. No positive state was found to be stable in the gap (but no starting structure put a second hole into the first one's distortion).", "Counting from the valence-band top, the study from r²SCAN's energies, in the same gap, has (0/−1) at 0.97 eV. That study's energy at a charge of 0 isn't plain r²SCAN's, whose self-interaction tends to spread a carrier. The trapped hole's energy is taken from its orbital, as calculated in the same structure without that carrier.", "At a charge of −1, it has 6 O at 1.95 to 1.99 Å, where Ta had 6 O at 1.98 Å. At a charge of 0, with one unpaired electron and 80% of the atoms' spin on one O, it has 5 O at 1.80 to 1.97 Å, where Ta had 6 O at 1.98 Å (of which 1 O is now 2.28 Å away).", "With self-interaction taken out, the study in r²SCAN traps a hole 0.97 eV from the valence-band top, at a charge of 0. Methods can differ by half an eV or more on such a carrier, even on one structure."]}, "run_times": {"this_property": ["Our DFT code, HSE06 single point with band energies (16 atoms, 36 k-points, bands at 3 k-points): 77 s on 16 vCPUs (Intel Xeon).", "Our DFT code, r²SCAN single point with band energies (16 atoms, 98 k-points, bands at 4 k-points): 19 s on 4 vCPUs (Intel Xeon).", "Our DFT code, r²SCAN DFPT Γ-point phonons, permittivity and Born charges with their ground state (16 atoms, 64 k-points, further k-points of its own for the field's response): 50 s on 16 vCPUs (Intel Xeon).", "pydefect, finite-size charge corrections, 15 runs: 2 to 7 s each on 4 vCPUs, summing to 45 s.", "Its runs, timed or not, include those on the perfect crystal, and the semilocal search for the defect's structures."]}}